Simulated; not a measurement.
{"formula": "FeAs2O4", "space_group": "P4_2/mbc", "property": "refractive index and optical absorption", "method": {"name": "r²SCAN+U by independent particles, moved to HSE06's gap, without excitons, local fields, phonons or spin–orbit coupling", "program": "dft", "known_error": "We have no test on magnets, and in our tests on 54 other crystals with direct gaps over 1.2 eV, it missed the refractive index measured below the gap by 3% on average."}, "notes": ["In a magnet one shift for all transitions is crude, and those within an ion's own shell, which colour many such crystals, are missing.", "The onsets share the error of HSE06's gap. In our tests on 44 magnetic insulators of 3d metals, HSE06 missed the measured gap, mostly an edge of absorption, by 0.7 eV on average, and was usually too wide.", "The remaining notes are on the crystal's structure and ground state.", "In our tests on oxides, the gap in r²SCAN with a U missed measured ones by 0.5 eV on average, and was about as often too wide as too narrow.", "r²SCAN+U can choose the wrong magnetic order, or give one to a crystal that really has none."], "structure": {"cell": {"a": 8.525, "c": 5.625}, "sites": [["Fe", "4d", 0, 0.5, 0.25], ["As", "8h", 0.1735, 0.1888, 0], ["O", "8g", 0.1845, 0.6845, 0.25], ["O", "8h", 0.1407, 0.3899, 0]], "relaxed_in": "r²SCAN+U (U = 2.5 eV on Fe)", "starting_structure": "a calculated one from the Alexandria database"}, "values": {"refractive_index_at_long_wavelengths": 1.99, "electronic_permittivity": 3.94, "refractive_index_at_589_nm": 2.05, "refractive_index_at_589_nm_by_polarisation": {"across c": 2.01, "along c": 2.11}, "birefringence_at_long_wavelengths": 0.094, "birefringence_at_589_nm": 0.099, "abbe_number": 20, "onset_of_direct_absorption_at_1_per_μm_eV": 3.33, "onset_above_band_gap_eV": 0.5, "onset_of_direct_absorption_at_10_per_μm_eV": 4.54, "direct_absorption_at_589_nm_per_μm": 0, "efficiency_of_an_ideal_solar_cell_0.5_μm_thick_by_direct_absorption_percent": 3.3}, "ground_state": {"method": "r²SCAN+U", "program": "dft", "energy_above_hull_meV_per_atom": 0, "magnetic_order": "antiferromagnetic"}, "notes_on_the_results": {"notes": ["Every transition is moved up by 0.51 eV, which makes the least direct gap 2.83 eV, as in HSE06. That is also its band gap.", "The transition across r²SCAN+U's least direct gap, at Γ, is weak: its Kane energy 2|p|²/m is 0.12 eV, as a mean over polarisations (0.18 across c and 0.00 along c). That is summed over the 2 transitions within about 0.03 eV of the lowest. The first transition at that point whose mean Kane energy is 1 eV or more lies 1.32 eV higher.", "Direct absorption that is under 1 per μm, but can still matter in a thick piece, begins at the least direct gap of 2.83 eV.", "Some polarisation reaches 1 per μm at 3.07 eV, and at 3.87 eV all of them do, a spread of 0.80 eV. By axis, it is first reached at 3.07 eV across c and 3.87 eV along c. In between, the strongest absorption falls back to 1.3 per μm, at 3.56 eV.", "Up to 10 eV, the mean ε₂, smoothed by 0.1 eV, has peaks of 4.9 at 5.8 eV and 3.9 at 7.6 eV.", "Sunlight (AM1.5G) offers 2.9 mA/cm² above the band gap of 2.83 eV, of which a film 500 nm thick on a mirror, with no reflection at its front, absorbs 1.4. With only the radiative loss of a perfect absorber with that gap, a film's efficiency would be 3.3%."]}, "run_times": {"this_property": ["HSE06 single point (28 atoms, 16 k-points, spin-polarised): 74 s on 16 vCPUs (Intel Xeon).", "r²SCAN+U single point with independent-particle optics (28 atoms, 90 k-points, 45-point k-mesh for the optics, 247 bands, k·p interpolation between the k-points, spin-polarised): 58 s on 16 vCPUs (AMD EPYC).", "r²SCAN+U single point with independent-particle optics (28 atoms, 90 k-points, 1 k-point for the optics, 61 empty bands, spin-polarised): 43 s on 16 vCPUs (AMD EPYC).", "Together these used 47 vCPU-minutes."]}}